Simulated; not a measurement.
{"formula": "Ag3BiCl7", "space_group": "Cm", "property": "relaxed structure and formation energy", "method": {"name": "r²SCAN+rVV10", "program": "dft"}, "notes": ["The values with spin–orbit coupling rest on a further run, with no atom moved and the spins started along c. All the others leave it out. In our tests on four compounds of Pb, formation energies lay 0.12 eV per atom below measured enthalpies on average without the coupling, and 0.03 below with it.", "The hull is built from a list of measured and predicted phases of these elements, in the same method. Most of those were relaxed by a learned potential and then loosely by DFT, which in a few left the potential's cell as it was.", "In our tests the cohesive energies of 22 transition metals missed by 0.4 eV per atom on average, and a compound carries its elements' errors in proportion.", "Without spin–orbit coupling, which lowers free atoms of Tl, Pb, Bi and Po, the cohesive energy is too high.", "A label such as Ag1 counts that element's sites, in the structure's order.", "The formation energy is relative to fcc Ag, rhombohedral Bi and Cl₂ molecules.", "Our list of phases has no other structure of this formula, so none was compared.", "Its gap is called direct or indirect in the zone of the magnetic cell, which is twice as large as the crystal's primitive cell and folds its bands.", "r²SCAN+rVV10 can choose the wrong magnetic order, or give one to a crystal that really has none."], "caution": "Some of these results are doubtful; see the notes after them.", "structure": {"cell": {"a": 11.198, "b": 7.944, "c": 7.289, "beta": 118.76}, "sites": [["Ag", "2a", 0, 0, 0], ["Ag", "4b", 0.0966, 0.2991, 0.6305], ["Bi", "2a", 0.4585, 0, 0.0321], ["Cl", "2a", 0.1725, 0, 0.8149], ["Cl", "2a", 0.4036, 0, 0.3653], ["Cl", "2a", 0.6835, 0, 0.966], ["Cl", "4b", 0.0924, 0.2201, 0.2745], ["Cl", "4b", 0.3826, 0.2692, 0.7423]], "relaxed_in": "r²SCAN+rVV10", "before_relaxation": {"source": "a calculated one from the Alexandria database", "space_group": "Cm", "cell": {"a": 12.056, "b": 8.036, "c": 7.41, "beta": 118.77}, "sites": [["Ag", "2a", 0, 0, 0], ["Ag", "4b", 0.0337, 0.2687, 0.5892], ["Bi", "2a", 0.4495, 0, 0.0156], ["Cl", "2a", 0.1443, 0, 0.7765], ["Cl", "2a", 0.3869, 0, 0.3516], ["Cl", "2a", 0.6377, 0, 0.9259], ["Cl", "4b", 0.0785, 0.2325, 0.2714], ["Cl", "4b", 0.368, 0.2689, 0.7443]]}}, "values": {"formation_energy_eV_per_atom": -0.813, "energy_above_hull_meV_per_atom": 55, "cohesive_energy_eV_per_atom": 2.74, "band_gap_eV": 0.33, "gap_is_direct": true, "least_direct_gap_eV": 0.33, "density_g_per_cm3": 4.56, "volume_Å3_per_atom": 25.84, "magnetic_order": "antiferromagnetic", "kind_of_order_is_decided_in_this_method": true, "net_moment_μB_per_formula_unit": 0.0, "formation_energy_with_spin_orbit_eV_per_atom": -0.772, "band_gap_with_spin_orbit_eV": 0.31, "dimensions_of_bonding": 3, "is_polar": true, "nearest_neighbours_Å": {"Ag–Cl": 2.48, "Bi–Cl": 2.78}, "neighbours": {"Ag1": "5 Cl (2 at 2.48, 2 at 2.50 and 1 at 2.84 Å) [distorted AgCl₅ square pyramid]", "Ag2": "6 Cl at 2.63 to 2.93 Å and 1 Ag at 3.19 Å", "Bi": "7 Cl at 2.78 to 2.83 Å", "Cl1": "3 Ag (2 at 2.66 and 1 at 2.84 Å) and 1 Bi at 2.81 Å", "Cl2 and Cl3": "2 Ag at 2.63 to 2.68 Å and 1 Bi at 2.78 Å", "Cl4": "2 Ag at 2.48 and 2.65 Å and 1 Bi at 2.79 Å", "Cl5": "3 Ag (1 at 2.50, 1 at 2.91 and 1 at 2.93 Å) and 1 Bi at 2.83 Å"}, "lowest_mixture_of_other_formulas": [{"formula": "Ag3Cl4", "space_group": "P-1", "share_of_atoms": 0.636, "formation_energy_eV_per_atom": -0.66, "structure_is_by_analogy": true}, {"formula": "BiCl3", "space_group": "Cmc2_1", "share_of_atoms": 0.364, "formation_energy_eV_per_atom": -1.23, "structure_is_from": "our own calculations"}], "energy_above_that_mixture_meV_per_atom": 55}, "notes_on_the_results": {"notes": ["DFT reaches this structure both by itself and after a learned potential has taken the relaxation's first steps. No distortion of lower symmetry was looked for, except any that an order of spins or orbitals brings, so the crystal may be unstable against one.", "The crystal's relaxation moved far from the starting structure.", "Through its 5 Cl, Ag1 shares edges with 2 Ag and 2 Bi, and corners with 4 Ag (Ag–Cl–Ag 105 to 140°) and 1 Bi. Through its 6 Cl, Ag2 shares edges with 2 Ag and 3 Bi, and corners with 5 Ag (Ag–Cl–Ag 105 to 151°). Through its 7 Cl, Bi shares edges with 8 Ag, and a corner with 1 Ag.", "The crystal's strongest bonds, judged by their lengths, formed layers before its relaxation, and now form a three-dimensional network. A bond that joins them, Bi–Cl, has shortened from 3.23 to 2.81 Å.", "Spin–orbit coupling changes the gap by at most a third, and on average narrows the direct gaps by under a third of the least one, so the bands are taken not to be inverted by it.", "In r²SCAN+rVV10, a gap as narrow as this crystal's is often half the real one, or less."], "on_the_method": {"known_error": "On compounds with a large volume per atom in our tests, it missed measured formation enthalpies by 0.06 eV per atom and volumes by 1.7% on average. Its competing phases and elements may have used any of our builds. Put on one zero, their energies agreed within 0.13 meV per atom in nine of ten, but about one magnetic run in fifty ended in another state."}}, "run_times": {"relaxation_and_ground_state": ["The learned potential PET-MAD, first guess at the structure, which DFT may not use (11 atoms): 14 s on 4 vCPUs (AMD EPYC).", "r²SCAN+rVV10 single point, 3 runs (11 atoms): from 17 s (60 k-points, light settings) to 50 s (36 k-points, spin-polarised) on 4 vCPUs (Intel Xeon), summing to 1.7 min.", "r²SCAN+rVV10 single point, 20 runs (spin-polarised): from 9 s (11 atoms, 60 k-points, light settings) to 48 s (11 atoms, 192 k-points) on 16 vCPUs (Intel Xeon), summing to 8.2 min.", "r²SCAN+rVV10 relaxation, 3 runs (11 atoms, spin-polarised): from 21 s (36 k-points, 2 steps) to 25 s (60 k-points, 7 steps) on 16 vCPUs (Intel Xeon), summing to 69 s.", "r²SCAN+rVV10 single point with band energies, 3 runs (22 atoms, spin-polarised): from 45 s (24 k-points, bands at 13 k-points) to 2.2 min (72 k-points, bands at 106 k-points) on 16 vCPUs (Intel Xeon), summing to 4.0 min.", "r²SCAN+rVV10+SOC single point with band energies, 2 runs (22 atoms, 24 k-points): 32 s (bands at 13 k-points) and 68 s (with a search for the band edges over many further k-points) on 16 vCPUs.", "Together these used 4.1 vCPU-hours."]}}